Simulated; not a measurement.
{"formula": "La4MgZn5", "space_group": "P4/mmm", "property": "magnetic ground state among collinear orders", "method": {"name": "r²SCAN", "program": "dft", "known_error": "On metals with no moment on V to Ni or in an f shell in our tests, it told rightly whether a magnet has a net moment or is an antiferromagnet in 4 of 7, gave moments to 7 of 18 that have no magnetic order, and made weak magnets' moments several times too large. Its competing phases and elements may have used any of our builds. Put on one zero, their energies agreed within 0.13 meV per atom in nine of ten, but about one magnetic run in fifty ended in another state."}, "notes": ["The moments are spins alone, and a site's is that within a sphere whose radius is about 0.4 of its atom's shortest bond.", "A label such as La1 counts that element's sites, in the structure's order."], "caution": "Some of these results are doubtful; see the notes after them.", "structure": {"cell": {"a": 3.67, "c": 18.385}, "sites": [["La", "2g", 0, 0, 0.1888], ["La", "2g", 0, 0, 0.395], ["Mg", "1a", 0, 0, 0], ["Zn", "1d", 0.5, 0.5, 0.5], ["Zn", "2h", 0.5, 0.5, 0.078], ["Zn", "2h", 0.5, 0.5, 0.2924]], "relaxed_in": "r²SCAN", "starting_structure": "a calculated one from the Alexandria database"}, "values": {"magnetic_order": "ferrimagnetic", "kind_of_order_is_decided_in_this_method": false, "net_moment_μB_per_formula_unit": 0.1, "magnetisation_T": 0.005, "site_moments_μB": {"La1": 0.08, "La2": -0.06}, "spin_polarisation_at_fermi_level_percent": -4, "list_of_orders": [{"order": "weak moments", "energy_meV_per_magnetic_atom": 0}, {"order": "no moments", "energy_meV_per_magnetic_atom": 1.5}]}, "ground_state": {"method": "r²SCAN", "program": "dft", "energy_above_hull_meV_per_atom": 71}, "notes_on_the_results": {"notes": ["By their coarse meshes of k-points, the list's energies can be several meV off.", "The polarisation is averaged over about 0.1 eV, and is negative since it favours the minority spin.", "The magnetic order is undecided, since the lowest states are too close to rank with confidence. The values are for one of them. Spins are parallel out to 3.67 Å, and opposed in all of the La1–La2 pairs at 3.79 Å and in none of the La2–La2 pairs at 3.86 Å. DFT often gives a metal weak moments that the real one lacks, so this one's may not be real.", "No state is clearly lower than this one, of those found from seven collinear starts. The list's distances and energies, per La, are from rougher runs with fewer k-points, on the structure relaxed from parallel spins. With the full k-points, and relaxed only where that promised a gain, the best other state whose large spins aren't parallel, which has no moments, lies 1.3 meV per La higher. One rougher run, whose opposed spins are slight within the atomic spheres, ended 0.7 meV per La below parallel spins, and isn't counted among the other states."]}}